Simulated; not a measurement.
{"formula": "Pb2FeO5", "space_group": "Cmcm", "property": "magnetic ground state among collinear orders", "method": {"name": "r²SCAN+U (U = 2.5 eV on Fe)", "program": "dft", "known_error": "On oxides and halides with a U in our tests, it told rightly whether a magnet has a net moment or is an antiferromagnet in 158 of 184, missed measured ordered moments by 0.3 μB on average, and gave an order to 10 of 11 that really have none. Its competing phases and elements may have used any of our builds. Put on one zero, their energies agreed within 0.13 meV per atom in nine of ten, but about one magnetic run in fifty ended in another state."}, "notes": ["The moments are spins alone, and a site's is that within a sphere whose radius is about 0.4 of its atom's shortest bond.", "A label such as O2 counts that element's sites, in the structure's order.", "The values with spin–orbit coupling rest on a further run, with no atom moved and the spins started along c. All the others leave it out."], "caution": "Some of these results are doubtful; see the notes after them.", "values": {"magnetic_order": "antiferromagnetic", "kind_of_order_is_decided_in_this_method": true, "net_moment_μB_per_formula_unit": 0.0, "site_moments_μB": {"Fe": [3.88, -3.88], "O2": [0.08, -0.08], "O3": [0.05, -0.05]}, "with_spin_orbit": {"sizes_of_spin_moments_μB": {"Fe": 3.88}}, "without_it_on_the_same_k_points": {"sizes_of_spin_moments_μB": {"Fe": 3.88}}, "list_of_orders": [{"order": "the ground state's order (spins opposed in all of the Fe–Fe pairs at 4.16 Å, half at 5.85 Å, half at 5.86 Å and all at 6.58 Å)", "energy_meV_per_magnetic_atom": -38}, {"order": "spins opposed in all of the Fe–Fe pairs at 4.16 Å, half at 5.85 Å, half at 5.86 Å and half at 6.58 Å", "energy_meV_per_magnetic_atom": -32}, {"order": "spins opposed in all of the Fe–Fe pairs at 4.16 Å, half at 5.85 Å, half at 5.86 Å and none at 6.58 Å", "energy_meV_per_magnetic_atom": -28}, {"order": "spins opposed in none of the Fe–Fe pairs at 4.16 Å, none at 5.85 Å, all at 5.86 Å and all at 6.58 Å", "energy_meV_per_magnetic_atom": -2.7}, {"order": "parallel spins", "energy_meV_per_magnetic_atom": 0}]}, "structure": {"cell": {"a": 4.155, "b": 10.95, "c": 10.508}, "sites": [["Pb", "8f", 0, 0.1379, 0.074], ["Fe", "4c", 0, 0.8188, 0.25], ["O", "4c", 0, 0.2624, 0.25], ["O", "8f", 0, 0.0566, 0.6188], ["O", "8f", 0, 0.3001, 0.5904]], "relaxed_in": "r²SCAN+U (U = 2.5 eV on Fe)", "starting_structure": "a calculated one from the Open Quantum Materials Database"}, "ground_state": {"method": "r²SCAN+U", "program": "dft", "energy_above_hull_meV_per_atom": 130}, "notes_on_the_results": {"notes": ["By their coarse meshes of k-points, the list's energies can be several meV off.", "Spins are opposed in all of the Fe–Fe pairs at 4.16 Å and in half at 5.85 Å. The spins form (110) layers 1.4 to 2.5 Å apart, two up and two down. The pairs that O bridges at over 140° are Fe–O–Fe at 4.16 Å (147°), all opposed.", "This is the lowest state found from ten collinear starts. The list's distances and energies, per Fe, are from rougher runs with fewer k-points, on the structure relaxed from parallel spins. With the two compared states relaxed and with the full k-points, this state lies 36 meV per Fe below parallel spins. The list leaves out further states, from +0.4 up.", "The electrons with a U may settle in several states, and this is the lowest that a search found in this cell.", "The crystal comes out as a metal with its U, which suits insulators: a U favours moments, and an order of charges or orbitals that would open a gap can be missed."]}}